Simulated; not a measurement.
{"formula": "VPt3", "space_group": "Pm-3m", "property": "vacancy", "of": {"defect": "V vacancy", "charge": 0}, "method": {"name": "r²SCAN supercell, relaxed in a fixed cell", "program": "dft", "known_error": "In 25 pure metals the vacancy's energy was 0.3 eV from the measured one on average and up to 1.1 eV off; no alloy or metallic compound was checked, and of magnetic compounds only two oxides, whose O vacancies were 0.3 and 0.9 eV too high."}, "notes": ["It is in a ferromagnetic supercell of 48 atoms that repeats every 9.6 Å.", "In the compound the chemical potential of V is at most its element's, and wherever it is lower, the vacancy costs less by as much.", "The values leave out spin–orbit coupling.", "The remaining notes are on the crystal's structure and ground state.", "r²SCAN can give a metal moments that are too large, or that the real one lacks, and can choose the wrong order."], "structure": {"cell": {"a": 3.899}, "sites": [["V", "1a", 0, 0, 0], ["Pt", "3c", 0, 0.5, 0.5]], "relaxed_in": "r²SCAN", "starting_structure": "a measured one from the Crystallography Open Database"}, "values": {"formation_energy_with_its_atom_put_in_its_element_eV": 2.08, "the_same_with_no_atom_moved_eV": 2.1, "element_as": "bcc V (space group Im-3m)", "change_of_net_moment_muB": -3.4}, "ground_state": {"method": "r²SCAN", "program": "dft", "energy_above_hull_meV_per_atom": 0, "magnetic_order": "ferromagnetic"}, "notes_on_the_results": {"notes": ["Relaxing moves the nearest atoms: 12 Pt by under 0.01 Å on average.", "A learned potential (PET-OMat) gave DFT its first guess, and found no other low minimum by pushing the atoms around this vacancy."]}, "run_times": {"this_property": ["The learned potential PET-OMat, relaxations of a supercell with a vacancy (47 atoms, 1 defect position): 31 s on 16 vCPUs (AMD EPYC).", "r²SCAN relaxation in a fixed cell, 2 runs (3×3×3 k-mesh, spin-polarised): 4.0 min (47 atoms, 3 steps) and 4.5 min (48 atoms, 4 steps) on 16 vCPUs (AMD EPYC).", "r²SCAN single point, 2 runs (4 atoms, spin-polarised): 12 s (324 k-points) and 70 s (2,592 k-points) on 4 vCPUs (AMD EPYC).", "r²SCAN single point (47 atoms, 3×3×3 k-mesh, spin-polarised): 2.0 min on 16 vCPUs (AMD EPYC).", "r²SCAN single point (47 atoms, 6×6×6 k-mesh, spin-polarised): 6.9 min on 32 vCPUs (AMD EPYC).", "Together these used 6.8 vCPU-hours.", "Its runs, timed or not, include those on the perfect crystal, but not any shared ones behind its element's energy."]}}